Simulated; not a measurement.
{"formula": "CaInCr2O8", "space_group": "I-4m2", "property": "magnetic ground state among collinear orders", "method": {"name": "r²SCAN+U (U = 1 eV on Cr)", "program": "dft", "known_error": "On oxides and halides with a U in our tests, it told rightly whether a magnet has a net moment or is an antiferromagnet in 158 of 184, missed measured ordered moments by 0.3 μB on average, and gave an order to 10 of 11 that really have none. Its competing phases and elements may have used any of our builds. Put on one zero, their energies agreed within 0.13 meV per atom in nine of ten, but about one magnetic run in fifty ended in another state."}, "notes": ["The moments are spins alone, and a site's is that within a sphere whose radius is about 0.4 of its atom's shortest bond.", "A label such as Cr1 counts that element's sites, in the structure's order."], "caution": "Some of these results are doubtful; see the notes after them.", "structure": {"cell": {"a": 7.122, "c": 6.114}, "sites": [["Ca", "2a", 0, 0, 0], ["In", "2c", 0, 0.5, 0.25], ["Cr", "2b", 0, 0, 0.5], ["Cr", "2d", 0, 0.5, 0.75], ["O", "8i", 0.1849, 0, 0.6613], ["O", "8i", 0.32, 0, 0.0715]], "relaxed_in": "r²SCAN+U (U = 1 eV on Cr)", "starting_structure": "a calculated one from the Alexandria database"}, "values": {"magnetic_order": "antiferromagnetic", "kind_of_order_is_decided_in_this_method": true, "net_moment_μB_per_formula_unit": 0.0, "site_moments_μB": {"Cr1": [0.03, -0.03], "Cr2": [0.69, -0.69], "O2": [0.04, -0.04]}, "list_of_orders": [{"order": "spins opposed in half of the Cr2–Cr2 pairs at 5.89 Å, all at 6.11 Å and none at 7.12 Å", "energy_meV_per_magnetic_atom": -15.0}, {"order": "the ground state's order (spins opposed in half of the Cr2–Cr2 pairs at 5.89 Å, all at 6.11 Å and half at 7.12 Å)", "energy_meV_per_magnetic_atom": -14.3}, {"order": "spins opposed in half of the Cr2–Cr2 pairs at 5.89 Å, all at 6.11 Å and all at 7.12 Å", "energy_meV_per_magnetic_atom": -13.9}, {"order": "parallel spins", "energy_meV_per_magnetic_atom": 0}, {"order": "spins opposed in all of the Cr2–Cr2 pairs at 5.89 Å, none at 6.11 Å and none at 7.12 Å", "energy_meV_per_magnetic_atom": 3.9}]}, "ground_state": {"method": "r²SCAN+U", "program": "dft", "energy_above_hull_meV_per_atom": 101}, "notes_on_the_results": {"notes": ["By their coarse meshes of k-points, the list's energies can be several meV off.", "Spins are opposed in half of the Cr2–Cr2 pairs at 5.89 Å and in all at 6.11 Å. The spins form alternating (101) layers, 4.6 Å apart.", "No state is clearly lower than this one, of those found from 14 collinear starts. The list's distances and energies, per magnetic atom, are from rougher runs with fewer k-points, on the structure relaxed from parallel spins. With the full k-points, and relaxed only where that promised a gain, this state lies 14.3 meV per magnetic atom below parallel spins. Relaxing this order promised next to no gain, so its structure is the one to which the parallel start relaxed. The list leaves out further states, from +4.2 up. In the list, the state at 0 is a metal. The atoms that count as magnetic here are half of the Cr.", "The electrons with a U may settle in several states, and this is the lowest that a search found in this cell.", "In our tests on oxides of tetravalent or pentavalent Cr, so narrow a gap in r²SCAN with a U was typically a quarter of HSE06's. So it may be several times too narrow, though the only one that we could set against measurement was too wide."]}}